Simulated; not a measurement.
{"formula": "CoRu4Ga5", "space_group": "P4/mmm", "property": "orbital make-up of the electronic states", "method": {"name": "r²SCAN, with Löwdin's projections of the states", "program": "our DFT code", "known_error": "In our tests on 61 crystals, our DFT code and VASP agreed within 0.05 eV on a centre and 1 point on a share nine times in ten, but another choice of orbitals often changes a share by 10 to 60% of itself, and typically moves a centre by 0.1 eV, or by 0.3 for an early metal's d and 0.7 for a metal's p."}, "notes": ["Our DFT code projects the states on free atoms' orbitals, made orthogonal by Löwdin's method, and our own script averages over energy, so counts and shares are approximate.", "A shell's centre is the mean energy of the middle 80% of its filled states, over all its element's atoms, and its marks are the means around their 10% and 90% points. Its count includes its share of the bonds, so a formally empty shell has one too.", "Energies are from the Fermi level, and states are counted down to −12 eV, or −17 for Ga 4s and Ga 4p. A shell may have gaps between its marks, so its centre is a mean and needn't be a level. Weight in a distant band can pull a mark far out, and the centre too.", "Densities of states are of both spins, and are converged to about 5%, except beside narrow peaks and in dips. Those at the Fermi level are averaged over about 0.1 eV, so beside a steep edge they take in its tail.", "The rest of the states lies in shells that aren't named, such as most elements' outer s, or in no orbital, as between the atoms. Most metals' empty p shells aren't projected on, so their neighbours' counts and shares take in part of that weight.", "The remaining notes are on the crystal's structure and ground state.", "r²SCAN puts the magnetic metals Cr, Fe and Co too low in energy beside many of their compounds, so one that has been made can seem unstable, most of all where that element is among its competing phases.", "r²SCAN can give a metal moments that are too large, or that the real one lacks, and can choose the wrong order."], "caution": "The crystal's structure or ground state is in some doubt; see the notes after the results.", "structure": {"cell": {"a": 2.982, "c": 14.802}, "sites": [["Co", "1a", 0, 0, 0], ["Ru", "2g", 0, 0, 0.1934], ["Ru", "2g", 0, 0, 0.3982], ["Ga", "1d", 0.5, 0.5, 0.5], ["Ga", "2h", 0.5, 0.5, 0.094], ["Ga", "2h", 0.5, 0.5, 0.2962]], "relaxed_in": "r²SCAN", "starting_structure": "a calculated one from the Alexandria database"}, "values": {"filled_shells": {"Co 3d": {"electrons_per_atom": 8.0, "centre_eV": -1.64, "lower_mark_eV": -3.6, "upper_mark_eV": -0.5}, "Ru 4d": {"electrons_per_atom": 7.5, "centre_eV": -2.1, "lower_mark_eV": -5.1, "upper_mark_eV": -0.4}, "Ga 4s": {"electrons_per_atom": 1.0, "centre_eV": -7.54, "lower_mark_eV": -9.8, "upper_mark_eV": -4.7}, "Ga 4p": {"electrons_per_atom": 2.1, "centre_eV": -4.1, "lower_mark_eV": -8.3, "upper_mark_eV": -1.2}}, "states_at_the_fermi_level_per_eV_per_atom": 0.78, "mean_states_per_eV_per_atom_in_ranges_from_the_fermi_level": {"−1.5 to 0 eV": 1.21, "−0.3 to 0 eV": 0.88, "0 to 0.3 eV": 0.54, "0 to 1.5 eV": 0.32}, "shares_at_the_fermi_level_percent": {"Ru 4d": 79, "Co 3d": 9, "Ga 4p": 8, "Ga 4s": 1, "the rest": 3}, "states_at_the_fermi_level_per_eV_per_atom_of_its_element": {"Co 3d": 0.72, "Ru 4d": 1.55, "Ga 4s": 0.008, "Ga 4p": 0.13}}, "ground_state": {"method": "r²SCAN", "program": "our DFT code", "energy_above_hull_meV_per_atom": 35, "magnetic_order": "antiferromagnetic"}, "notes_on_the_results": {"notes": ["Within 1.5 eV of the Fermi level the density of states, per eV and atom and averaged over about 0.1 eV, is highest (1.49) at −0.65 eV. It stays above half of that from −2.12 to +0.03 eV, which reaches beyond those 1.5 eV. Within 1.5 eV of the Fermi level it is lowest (0.23) at +1.30 eV.", "The remaining notes are on the crystal's structure and ground state.", "In its magnetic order, a distortion strains the crystal by up to 0.4%, which is averaged out in the structure that is given."]}, "run_times": {"this_property": ["Our DFT code, r²SCAN single point with density of states (20 atoms, 216 k-points, 1,210-point k-mesh for the density of states, spin-polarised): 3.4 min on 16 vCPUs (AMD EPYC)."]}}